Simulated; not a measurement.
{"formula": "FeCo3Zn2", "space_group": "Cmmm", "property": "altermagnetism and spin splitting", "method": {"name": "r²SCAN", "program": "dft", "known_error": "Its classing of a given order agreed with a second analysis for all 137 antiferromagnets in our tests, so it is as sure as the calculated order and structure."}, "notes": ["The remaining notes are on the crystal's structure and ground state.", "r²SCAN puts the magnetic metals Cr, Fe and Co too low in energy beside many of their compounds, so one that has been made can seem unstable, most of all where that element is among its competing phases.", "r²SCAN can give a metal moments that are too large, or that the real one lacks, and can choose the wrong order."], "caution": "The crystal's structure or ground state is in some doubt; see the notes after the results.", "values": {"is_altermagnet": false, "largest_spin_moment_within_a_sphere_μB": 2.98}, "structure": {"cell": {"a": 4.086, "b": 12.222, "c": 5.593}, "sites": [["Fe", "4i", 0, 0.1661, 0], ["Co", "4k", 0, 0, 0.242], ["Co", "8n", 0, 0.3317, 0.2394], ["Zn", "2b", 0.5, 0, 0], ["Zn", "2c", 0.5, 0, 0.5], ["Zn", "4j", 0, 0.1666, 0.5]], "relaxed_in": "r²SCAN", "starting_structure": "a calculated one from the Alexandria database"}, "ground_state": {"method": "r²SCAN", "program": "dft", "energy_above_hull_meV_per_atom": 111, "magnetic_order": "antiferromagnetic", "kind_of_order_is_decided_in_this_method": false}, "notes_on_the_results": {"notes": ["In the calculated order, spins are parallel out to 2.86 Å, and opposed in all of the Co1–Co1 pairs at 2.89 Å and in none of the Fe–Fe pairs at 2.89 Å. An element's sites are numbered as they come in the structure. The real crystal's pattern can be another.", "It isn't an altermagnet, since a translation takes one spin's atoms to the other's, which makes the two spins' bands the same at every k-point. None of the orders that were searched is one.", "The remaining notes are on the crystal's structure and ground state.", "The magnetic order is undecided, since the lowest states are too close to rank with confidence."]}}